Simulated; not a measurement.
{"formula": "TlGeIrO6", "space_group": "P-31c", "property": "effective masses", "method": {"name": "r²SCAN without spin–orbit coupling or phonons, as the bare bands' conductivity masses, averaged over each edge's carriers at 300 K", "program": "The DFT code and BoltzTraP2 26.3.1", "known_error": "We have no test on magnets, whose masses depend strongly on the functional."}, "notes": ["A carrier's mass is the harmonic mean over directions.", "The distance to the next band is the least at one k-point, among the states within 0.1 eV of the edge.", "The moments are held in their order, which a real crystal may have lost at 300 K. Another order, even of nearly the same energy, can halve or double a heavy mass.", "Coordinates of k are in the reciprocal axes of the conventional cell.", "The remaining notes are on the crystal's structure and ground state.", "With spin–orbit coupling a gap in r²SCAN is usually too narrow, so it needn't be nearer the real one than the gap without.", "The magnetic orders were compared without spin–orbit coupling, which is strong on Ir, and can change which is lowest.", "r²SCAN can choose the wrong magnetic order, or give one to a crystal that really has none."], "caution": "Some of these results are doubtful; see the notes after them.", "structure": {"cell": {"a": 5.101, "c": 9.419}, "sites": [["Tl", "2b", 0, 0, 0], ["Ge", "2c", "1/3", "2/3", 0.25], ["Ir", "2d", "2/3", "1/3", 0.25], ["O", "12i", 0.0079, 0.3716, 0.1399]], "relaxed_in": "r²SCAN", "starting_structure": "a calculated one from the Alexandria database"}, "values": {"electron_mass_mₑ": 1.1, "electron_masses_by_direction_mₑ": {"in the ab plane": 0.75, "along c": 12}, "electron_density_of_states_mass_mₑ": 4.0, "effective_density_of_conduction_states_at_300_K_per_cm3": 2e+20, "conduction_bottom_at": "near k = (0.14, 0.14, 0.07)", "distance_to_the_next_conduction_band_of_its_spin_eV": 0.23, "hole_mass_mₑ": 0.97, "hole_masses_by_direction_mₑ": {"in the ab plane": 0.66, "along c": 10}, "hole_density_of_states_mass_mₑ": 3.9, "effective_density_of_valence_states_at_300_K_per_cm3": 2e+20, "valence_top_at": "near k = (0.29, −0.14, 0.11)", "distance_to_the_next_valence_band_of_its_spin_eV": 0.3}, "ground_state": {"method": "r²SCAN", "program": "dft", "energy_above_hull_meV_per_atom": 60, "magnetic_order": "antiferromagnetic"}, "notes_on_the_results": {"notes": ["Spin–orbit coupling, which is left out, takes much of r²SCAN's gap, so the real masses may be far from these, and even several times lighter.", "HSE06 puts the conduction bottom near k = (0.07, 0.07, 0.02), so the electrons' masses may differ from these.", "HSE06 puts the valence top near k = (0.07, 0.07, 0.02), so the holes' masses may differ from these.", "The gap of these bands, 0.13 eV, is well under HSE06's, 0.26, but HSE06 can overstate the gaps of such compounds, so either may be the nearer.", "The real crystal may be a metal, without these band edges.", "The remaining notes are on the crystal's structure and ground state.", "Without a U, the gap in r²SCAN of a compound with moments on an open d shell can be several times too narrow."]}, "run_times": {"this_property": ["r²SCAN single point with band energies, 6 runs (18 atoms, 256 k-points, spin-polarised): from 24 s (bands at 40 k-points) to 2.2 min (bands at 320 k-points) on 16 vCPUs (Intel Xeon), summing to 6.6 min.", "BoltzTraP2, band interpolation and Boltzmann transport (18 atoms, 10 bands, 458 irreducible k-points): 8 s on 4 vCPUs (Intel Xeon).", "Together these used 1.8 vCPU-hours."]}}